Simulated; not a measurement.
{"formula": "K3NdTb2S6", "space_group": "C2/m", "property": "electric field gradients and quadrupole couplings", "method": {"name": "r²SCAN+rVV10", "program": "our DFT code", "known_error": "In our tests on 74 crystals, 83 quadrupole couplings of various elements lay typically 10% from the measured ones, and within 25% four times in five, though small ones can be far off."}, "notes": ["The gradients are for atoms at rest. Vzz is the tensor's principal value of largest size. A coupling is the size of eQVzz/h, for the isotope's tabulated quadrupole moment Q (Stone, IAEA, INDC(NDS)-0833, 2021). A site's number counts its element's sites in the structure's order.", "Any hyperfine field from the 4f moments of Nd and Tb is left out.", "The remaining notes are on the crystal's structure and ground state.", "Nd and Tb are calculated as trivalent, with their 4f electrons held in the core, so those moments and levels are left out. Their PAW files are pslibrary's, regenerated with an added f projector that was set by agreement with VASP.", "The gap in r²SCAN+rVV10 is usually too narrow, but the 4f levels that are left out, above all Pr's and Tb's, can really lie inside a wide gap, and make the real one narrower still."], "values": {"sites": {"K1": {"Vzz_1e21_V_per_m2": -1.71, "asymmetry": 0.01, "Vzz_axis": "at 38° to its shortest bond (to S)", "isotope": "39K", "quadrupole_coupling_size_MHz": 2.49, "highest_NQR_line_MHz": 1.25}, "K2": {"Vzz_1e21_V_per_m2": -1.65, "asymmetry": 0.04, "Vzz_axis": "at 45° to its shortest bond (to S)", "isotope": "39K", "quadrupole_coupling_size_MHz": 2.41, "highest_NQR_line_MHz": 1.21}, "Nd": {"Vzz_1e21_V_per_m2": null}, "Tb": {"Vzz_1e21_V_per_m2": null}, "S1": {"Vzz_1e21_V_per_m2": -0.39, "asymmetry": 0.04, "isotope": "33S", "quadrupole_coupling_size_MHz": 0.662, "highest_NQR_line_MHz": 0.331}, "S2": {"Vzz_1e21_V_per_m2": -0.38, "asymmetry": 0.09, "isotope": "33S", "quadrupole_coupling_size_MHz": 0.641, "highest_NQR_line_MHz": 0.321}}}, "structure": {"cell": {"a": 7.07, "b": 12.246, "c": 7.649, "beta": 107.96}, "sites": [["K", "2a", 0, 0, 0], ["K", "4g", 0, 0.3345, 0], ["Nd", "2d", 0, 0.5, 0.5], ["Tb", "4h", 0, 0.1668, 0.5], ["S", "4i", 0.228, 0, 0.7068], ["S", "8j", 0.2395, 0.3295, 0.707]], "relaxed_in": "r²SCAN+rVV10", "starting_structure": "a calculated one from the Alexandria database"}, "ground_state": {"method": "r²SCAN+rVV10", "program": "our DFT code", "energy_above_hull_meV_per_atom": 3, "magnetic_order_without_4f_moments": "none"}, "notes_on_the_results": {"notes": ["In 10²¹ V/m², Vzz comes out as +5.13 (asymmetry 0.00) at Nd and +3.42 (asymmetry 0.00) at Tb. That isn't given as a value, since the 4f electrons are frozen as a round shell, which leaves out their own gradient."]}, "run_times": {"this_property": ["Our DFT code, r²SCAN+rVV10 single point with electric field gradients (12 atoms, 135 k-points): 11 s on 16 vCPUs (Intel Xeon)."]}}